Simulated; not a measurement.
{"formula": "Li3SmSb2", "space_group": "P-3m1", "property": "point defect", "of": {"defect": "interstitial Sm"}, "method": {"name": "HSE06 supercell at one k-point, with the atoms held where r²SCAN left them after a search in PBEsol, and corrected for its size, with the 4f electrons of Sm held in the core, as many as Sm³⁺ has", "program": "VASP 6.6.1, with our DFT code for the band gap and the permittivities, and pydefect 0.10.1 for the correction", "known_error": "This sort of defect wasn't checked systematically, but donors' levels deeper than 0.1 eV were 0.3 eV from measured ones on average, and anion vacancies' 0.5 eV; any level at which the 4f shell of Sm gains or loses an electron is missing, and so is any charge that needs one; those tests had no host whose gap r²SCAN closes."}, "notes": ["Charges from +3 to −1 were calculated, in a supercell of 54 atoms whose images lie 10.7 Å apart. There, at one mean-value k-point, away from Γ, VASP relaxed 13 defect structures with PBEsol, and then, with r²SCAN, the best at each charge that the defect held. A relaxation stops, often at its first step in the second functional, once it is predicted to gain under 4 meV more in the first or 8 meV in the second, and that gain is counted. One that runs out of steps may have up to 50 meV left. The size correction (after Kumagai and Oba) uses a static permittivity of 26 to 29 by axis, from our DFT code's perturbation theory with r²SCAN. That functional gives this crystal next to no gap, so the permittivity is a rough one, from a coarse k-mesh that avoids the points of high symmetry, and with the response to a field in HSE06.", "The remaining notes are on the crystal's structure and ground state.", "Sm is calculated as trivalent, with its 4f electrons held in the core, so their moment and levels are left out. Its PAW file is pslibrary's, regenerated with an added f projector that was set by agreement with VASP.", "The ground state's values with spin–orbit coupling are our DFT code's without it, plus the changes that VASP finds in r²SCAN, since our DFT code can't add it with our PAW files that hold 4f electrons in the core."], "caution": "Some of these results are doubtful; see the notes after them.", "structure": {"cell": {"a": 4.567, "c": 7.279}, "sites": [["Li", "1a", 0, 0, 0], ["Li", "2d", "1/3", "2/3", 0.1463], ["Sm", "1b", 0, 0, 0.5], ["Sb", "2d", "1/3", "2/3", 0.7526]], "relaxed_in": "r²SCAN", "starting_structure": "a calculated one from the Materials Project"}, "values": {"stable_charges": null, "transition_levels": [{"charges": "+2/+1", "above_valence_band_eV": null, "below_conduction_band_eV": null}, {"charges": "+1/0", "above_valence_band_eV": null, "below_conduction_band_eV": null}]}, "ground_state": {"method": "r²SCAN", "program": "our DFT code", "energy_above_hull_meV_per_atom": 0, "magnetic_order_without_4f_moments": "none"}, "notes_on_the_results": {"notes": ["VASP then ran HSE06 on three of the defect's structures and on the perfect cell, with the atoms held. Those are the states that were stable in r²SCAN or might become so, and the hybrid hasn't tested any other charge. The valence-band top is the perfect cell's highest level, moved by r²SCAN's step from its k-point to the true top, and the gap of 0.1 eV is HSE06's by our DFT code. Spin–orbit coupling is left out, and may narrow that gap by up to a few tenths of an eV. The 4f electrons of Sm are held in the core, so any band edge, level or trapping that they would bring is left out.", "As the Fermi level rises through the gap, the defect's charge seems to go from +2 to +1, then 0. (+2/+1) isn't settled: at a charge of +1, a further electron may well be held like the one before it, but this method can't show by how much. (+1/0) isn't settled: at a charge of +1, a further electron may well be held like the one before it, but this method can't show by how much. It isn't known whether the defect can turn negative.", "Counting from the valence-band top, the study from r²SCAN's energies, in the same gap, has (+2/+1) not settled; (+1/0) not settled. Not all of that study's levels are settled.", "At a charge of +2, with one unpaired electron and 41% of the atoms' spin on three Sm, it has 6 Li at 3.00 to 3.03 Å, 6 Sb at 3.17 to 3.29 Å and 2 Sm at 3.76 Å, and one Li atom has moved 3.8 Å away from it.", "These further numbers aren't settled. By HSE06's own states, at +3, +2 and +1, (+2/+1) lies 2.47 eV inside the conduction band. A level so far inside a band says little of the defect, since one of its two states is then far from the lowest at its charge. The energy of so spread an electron depends on the cell. At its one k-point, the perfect crystal's lowest empty level lies 0.41 eV above the conduction-band bottom, and the electron gains up to 0.11 eV by exchange with itself.", "Each charge's spin was chosen at a k-point that splits degenerate levels, and in PBEsol unless another came close there, so a higher one may be the true one. Only its likeliest places were calculated, so a lower one may have been missed. At a charge of +2 it has pushed one Li so far that it may have taken that atom's site, and left that atom as the interstitial. The two may then cost less apart. Only the nearest neighbours are listed, so longer bonds may be left out.", "In r²SCAN the crystal's bands meet or nearly do, so its step to the valence-band top is rough.", "The remaining notes are on the crystal's structure and ground state.", "The ground state's bands, in r²SCAN, touch or overlap only slightly, and that functional can close a real gap."]}, "run_times": {"this_property": ["Our DFT code, r²SCAN single point, 2 runs (6 atoms): 6 s (100 k-points) and 9 s (320 k-points) on 4 vCPUs (Intel Xeon).", "Our DFT code, HSE06 single point (6 atoms, 144 k-points): 17 s on 16 vCPUs (AMD EPYC).", "Our DFT code, r²SCAN single point with band energies (6 atoms, 196 k-points, bands at 4 k-points): 7 s on 4 vCPUs (Intel Xeon).", "Our DFT code, r²SCAN DFPT permittivity and Born charges with their ground state, stopped by an error (6 atoms, 75 k-points): 41 s on 16 vCPUs (Intel Xeon).", "Our DFT code, HSE06 DFPT permittivity and Born charges with their ground state (6 atoms, 75 k-points): 8.2 min on 16 vCPUs (AMD EPYC).", "Our DFT code, r²SCAN DFPT Γ-point phonons with their ground state (6 atoms, 75 k-points): 5.8 min on 4 vCPUs (Intel Xeon).", "pydefect, finite-size charge corrections, 18 runs: 2 to 3 s each on 4 vCPUs, summing to 41 s.", "Its runs, timed or not, include those on the perfect crystal, and the semilocal search for the defect's structures."]}}